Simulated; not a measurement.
{"material": "amorphous Zn₀.₆Sc₀.₄O₁.₂ on SiGe₃", "family": "amorphous insulators on silicon, germanium and other cubic channels", "design": {"channel": "SiGe3", "host": "Zn", "guest": "Sc", "share": 0.4, "nitrogen": 0}, "what": "band alignment of amorphous Zn₀.₆Sc₀.₄O₁.₂ and SiGe₃(001), as the mean of 10 stacks", "method": "A stack is periodic, with two abrupt interfaces on SiGe₃(001), and has no native oxide, interlayer, hydrogen or fixed charge. The insulator has just enough extra anions to take the electrons of the faces' cut bonds. The channel is an unstrained, ordered cell of eight atoms, and not a random alloy. The insulator was melted and quenched between the faces by the learned potential PET-MAD, with every mass set to 25 u, under restraints that keep the channel whole, its back bonds free of anions, the anions apart and the film unpolarised. Then r²SCAN relaxed it for up to about eight steps at one k-point, with the channel's inner planes held, and lined up the two sides by the potentials at their atoms. The insulator's edges are medians over 6 cells of the glass alone, which PET-MAD quenched and r²SCAN relaxed. They are from PBE0 with 1/ε∞ of exact exchange, in one snapshot of PET-MAD's zero-point and 300 K vibrations. The channel's edges are HSE06's at r²SCAN's lattice, with the valence edge raised as spin–orbit coupling raises r²SCAN's. The code is our DFT code, but for the channel's lattice and spin–orbit shift and the glass's ε∞, which are VASP's. The optical permittivity is from r²SCAN in VASP.", "check_against_measurements": {"summary": "This method failed its check, against internal photoemission from one group on 12 channels and photoemission from seven groups on silicon. Between channels, a change in the insulator's conduction edge over the channel's valence edge was 0.68 eV off (root mean square), where 0.5 was allowed and predicting no change gives 0.70. A change of insulator was 0.69 eV off for electrons, against 0.64, and 0.87 for holes, against 0.92. Without silica, both were about twice as far off as predicting no change. Against internal photoemission, the conduction edges of insulators other than silica lay 0.5 eV too low on silicon, on average, and 0.5 eV too high on germanium. Barriers for holes were 0.7 eV too high on average, and Al₂O₃'s and HfO₂'s on silicon 0.9 to 2.3 eV too high. Nine of the alloy channels weren't compared, SiGe among them. The channel's gap, which the barrier for electrons subtracts, is unchecked, as are the density, the permittivity and the bonds.", "properties": {}}, "caveats": ["The potential feels no long-range field, and it sets where the ions near the interface end up, and so the interface's dipole. Melting eight pairs again in r²SCAN moved their mean barriers by up to 0.7 eV, and the standard errors leave that out.", "A stack has a gap if r²SCAN gives it over 0.3 eV at its one k-point. The others are averaged in, and the mean is unsound if they are the majority.", "By our own rule, a cell is partly crystallised if its cations' strongest Bragg peak is over half a perfect crystal's. Glassy ones have 0.15 to 0.4 of it, and some lie between.", "The hybrid's gaps of these glasses can miss those of real films by about 2 eV either way. Silica's is 9.9 eV against a measured 8.9 (Afanas'ev and Stesmans, 2000)."], "percent_of_stacks_with_a_gap": 100.0, "channel_gap_ev": 0.817, "values": {"electron_barrier_ev": 1.097, "hole_barrier_ev": 2.464, "insulator_gap_ev": 4.378, "density_g_cm3": 4.674, "optical_permittivity": 4.078}, "standard_errors_of_sampling": {"electron_barrier_ev": 0.124, "hole_barrier_ev": 0.104, "insulator_gap_ev": 0.106, "density_g_cm3": 0.031, "optical_permittivity": 0.033}, "standard_deviation_between_stacks_ev": 0.289, "with_the_glass_edges_from": {"r2scan": {"electron_barrier_ev": 0.444, "hole_barrier_ev": 1.434}, "hse06": {"electron_barrier_ev": 0.804, "hole_barrier_ev": 2.232}, "dielectric_dependent_pbe0_at_rest": {"electron_barrier_ev": 1.116, "hole_barrier_ev": 2.601}}, "partly_crystallised_but_counted_with_the_rest": {"stacks": "0 of 10", "cells_of_the_glass": "0 of 6"}, "definitions": "The barrier for holes is the channel's valence edge less the insulator's, and that for electrons is the insulator's conduction edge less the channel's. By our own rule, the glass's valence edge passes over one filled level for every 20 anions, which in oxides usually puts it 0.2 to 0.7 eV under the highest, and with nitrogen can put it further. Its conduction edge passes over up to as many empty levels that are spread over fewer than ten atoms.", "run_times": ["r²SCAN and HSE06 on the channel's crystal in our DFT code (8 atoms): 227 s on 16 vCPUs (AMD EPYC).", "melt, quench and vibrations of the glass with PET-MAD, 6 runs (121 atoms): 1,532 to 2,779 s each on 4 vCPUs (AMD EPYC, Intel Xeon).", "r²SCAN relaxation of the glass in our DFT code, 6 runs (121 atoms): 198 to 556 s each on 16 vCPUs (AMD EPYC, Intel Xeon).", "levels of the glass in our DFT code, once with HSE06 and twice with dielectric-dependent PBE0, 6 runs (121 atoms): 420 to 1,261 s each on 16 vCPUs (AMD EPYC, Intel Xeon).", "melt and quench of the insulator on the channel with PET-MAD, 10 runs (247 atoms): 689 to 1,807 s each on 16 vCPUs (AMD EPYC, Intel Xeon).", "r²SCAN relaxation of the stack in our DFT code, 10 runs (247 atoms): 240 to 1,325 s each on 16 vCPUs (AMD EPYC, Intel Xeon)."]}